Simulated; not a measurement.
{"formula": "NbOI2", "space_group": "C2", "property": "lattice thermal conductivity", "of": {"temperature_K": 300}, "method": {"name": "the phonons' Boltzmann equation with three-phonon, four-phonon and isotope scattering, and wave-like tunnelling between branches, on forces from r²SCAN+rVV10", "program": "The DFT code, phono3py 4.13 and FourPhonon 1.3, with our own scripts for the force constants", "known_error": "In our test of r²SCAN+rVV10 near 300 K on 14 crystals of layers or chains, and none of molecules, it was typically a factor of 1.4 from the measured value, and mostly too high."}, "notes": ["The conductivity is a mean over directions, for the perfect lattice as it is at 0 K, whether or not that survives to this temperature.", "The force constants were fitted to the forces in 178 randomly displaced supercells, with Born charges found by perturbation theory with r²SCAN.", "Across weak bonds the value is the least sure: in three layered crystals, other random supercells moved it by 11 to 24%, and the ratio of the best direction to the worst by up to 37%.", "The strongest bonds set the cubic forces' share, which says little of a loosely held atom.", "The carriers' medians are weighted by the heat that each mode carries, and that of the free path needn't be the product of the other two. These medians follow whichever modes still carry the heat, so more scattering can raise them.", "The carriers' speed along a direction is only its part that way, and the figures that name no direction are of the mean.", "Branches are counted from the lowest at each wavevector.", "The phonons' mesh has 1,350 wavevectors, and a listed mode's share of the heat is that of all its equivalent wavevectors together. The modes nearest Γ also stand for the longer waves that the mesh misses, so their shares, and those of the lowest frequencies, depend on the mesh.", "Tunnelling between branches is in the conductivity, and is left out of the shares of the heat and of the medians.", "The grains' walls are taken to scatter every phonon. The values by axis within one grain include tunnelling.", "The crystal is taken as perfectly ordered, and any mixing of its elements on one kind of site, as in a solid solution, would usually lower the conductivity, and greatly if their masses differ widely.", "An element's sites are numbered in the order in which the structure lists them.", "Wavevectors q are in the reciprocal axes of the conventional cell.", "The values leave out spin–orbit coupling."], "caution": "The crystal's structure or ground state is in some doubt; see the notes after the results.", "structure": {"cell": {"a": 15.341, "b": 3.898, "c": 7.527, "beta": 105.36}, "sites": [["Nb", "4c", 0.0005, 0, 0.2924], ["O", "4c", 0.0008, 0.4703, 0.2877], ["I", "4c", 0.1275, 0.9622, 0.0677], ["I", "4c", 0.1546, 0.9665, 0.5856]], "relaxed_in": "r²SCAN+rVV10", "starting_structure": "a calculated one from the Materials Project"}, "values": {"conductivity_W_per_m_K": 10, "conductivity_by_axis_W_per_m_K": {"a": 1.7, "b": 18, "c": 11}, "principal_conductivities_W_per_m_K": [0.97, 11, 18], "isotopically_pure_conductivity_W_per_m_K": 10, "conductivity_in_100_nm_grains_W_per_m_K": 7.1, "conductivity_by_axis_within_one_100_nm_grain_W_per_m_K": {"a": 0.95, "b": 14, "c": 6.8}, "frequency_below_which_heat_is_carried_in_100_nm_grains_cm-1": {"50%": 72, "90%": 287}, "percent_of_heat_by_the_lowest_three_branches_in_100_nm_grains": 44, "lattice_thermal_diffusivity_mm2_per_s": 7.3, "isochoric_heat_capacity_MJ_per_m3_K": 1.38, "heat_carriers": {"median_free_path_nm": 36, "median_speed_km_per_s": 2.6, "median_lifetime_ps": 16, "percent_of_heat_capacity_that_carries_half_the_heat": 5.9}, "heat_carriers_along_the_best_direction": {"median_speed_km_per_s": 3.6, "median_lifetime_ps": 10, "percent_of_heat_capacity_that_carries_half_the_heat": 3.7}, "heat_carriers_along_the_worst_direction": {"median_speed_km_per_s": 1.1, "median_lifetime_ps": 65, "percent_of_heat_capacity_that_carries_half_the_heat": 0.16}, "frequency_below_which_heat_is_carried_cm-1": {"50%": 58, "90%": 236}, "percent_of_heat_by_frequency_cm-1": {"0 to 100": 70, "100 to 200": 17, "200 to 300": 7, "300 to 400": 0, "400 to 500": 0, "500 to 600": 2, "over 600": 4}, "percent_of_heat_by_branch": {"1": 13, "2": 26, "3": 17, "4": 3, "5": 4, "6": 3, "7 to 24": 35}, "modes_that_carry_the_most_heat": [{"branch": 2, "at": "q = (0, 1/15, 0)", "equivalent_wavevectors": 2, "frequency_cm-1": 10, "speed_km_per_s": 1.8, "lifetime_ps": 600, "percent_of_heat": 1.4}, {"branch": 2, "at": "q = (0, 1/15, 1/9)", "equivalent_wavevectors": 4, "frequency_cm-1": 23, "speed_km_per_s": 3.6, "lifetime_ps": 70, "percent_of_heat": 1.0}, {"branch": 3, "at": "q = (0, 0, 1/9)", "equivalent_wavevectors": 2, "frequency_cm-1": 22, "speed_km_per_s": 4.2, "lifetime_ps": 93, "percent_of_heat": 1.0}, {"branch": 2, "at": "q = (1/5, 1/15, −1/9)", "equivalent_wavevectors": 4, "frequency_cm-1": 24, "speed_km_per_s": 3.5, "lifetime_ps": 66, "percent_of_heat": 0.8}, {"branch": 3, "at": "q = (1/5, 1/15, 0)", "equivalent_wavevectors": 4, "frequency_cm-1": 35, "speed_km_per_s": 5.2, "lifetime_ps": 26, "percent_of_heat": 0.8}, {"branch": 3, "at": "q = (0, 1/15, 1/9)", "equivalent_wavevectors": 4, "frequency_cm-1": 35, "speed_km_per_s": 5.1, "lifetime_ps": 24, "percent_of_heat": 0.7}, {"branch": 3, "at": "q = (1/5, 0, −1/9)", "equivalent_wavevectors": 2, "frequency_cm-1": 22, "speed_km_per_s": 4.1, "lifetime_ps": 69, "percent_of_heat": 0.7}, {"branch": 3, "at": "q = (1/5, 1/15, −1/9)", "equivalent_wavevectors": 4, "frequency_cm-1": 35, "speed_km_per_s": 5.1, "lifetime_ps": 23, "percent_of_heat": 0.6}], "heat_capacity_weighted_anharmonic_linewidth_percent_of_frequency": 1.3, "cubic_forces_at_classical_thermal_displacements_percent_of_harmonic": 17, "four_phonon_percent_of_heat_carrying_phonons_scattering": 10, "tunnelling_percent_of_conductivity": 1}, "ground_state": {"method": "r²SCAN+rVV10", "program": "dft", "energy_above_hull_meV_per_atom": 0, "magnetic_order": "none"}, "notes_on_the_results": {"notes": ["The direction of the lowest principal value lies along the normal to b and c.", "The conductivity would be 18% higher without four-phonon scattering, and 13% lower in the relaxation-time approximation.", "Our own correction for the longest sound waves, which phono3py's mesh samples poorly, gives 5% of the conductivity.", "By the fitted force constants, the lowest optical mode at Γ is 54 cm⁻¹, moving the atoms mostly along b, with 100% of its kinetic energy on I (90% on I1 and 10% on I2); and the lowest mode of the waves that double the cell, at the zone-boundary point q = (1, 0, 0), is 22 cm⁻¹, moving the atoms mostly along b, with 67% of its kinetic energy on I (37% on I1 and 30% on I2) and 28% on Nb. Under 40 cm⁻¹ the fit can be off by tens of cm⁻¹, and can hide a weak instability. A mode can be low because its atoms are heavy, so these shares needn't show which atom is held most loosely.", "A separate calculation of its harmonic spectrum, by frozen waves, found no imaginary mode at its own wavevectors.", "The remaining notes are on the crystal's structure and ground state.", "At its size, the gap in r²SCAN+rVV10 is typically 20 to 40% too narrow, by our tests, and can be under half the real one."]}, "run_times": {"this_property": ["Drawing of randomly displaced supercells: 1 s on 4 vCPUs (Intel Xeon).", "r²SCAN+rVV10 single point, 142 runs: from 6 s (40 atoms, 4 k-points) to 26 s (40 atoms, 18 k-points) on 16 vCPUs, summing to 32 min.", "r²SCAN+rVV10 single point, 40 runs: from 14 s (24 atoms, 2×2×2 k-mesh) to 30 s (24 atoms, 10 k-points) on 4 vCPUs (AMD EPYC), summing to 14 min.", "r²SCAN DFPT permittivity and Born charges with their ground state (8 atoms, 96 k-points, further k-points of its own for the field's response): 34 s on 16 vCPUs (AMD EPYC).", "phono3py and FourPhonon, phonon Boltzmann transport with three-phonon scattering and randomly sampled four-phonon processes, after a fit of force constants to given forces (8 atoms, 1,350 three-phonon q-points): 7.3 min on 16 vCPUs (Intel Xeon).", "Together these used 11 vCPU-hours."]}}